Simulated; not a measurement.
{"formula": "Sc3NiPt2", "space_group": "P4/mmm", "property": "electric field gradients and quadrupole couplings", "method": {"name": "r²SCAN", "program": "dft", "known_error": "These runs use's own PAW data, which differ from the ground state's."}, "notes": ["The gradients are for atoms at rest. Vzz is the tensor's principal value of largest size. A coupling is the size of eQVzz/h, for the isotope's tabulated quadrupole moment Q (Stone, IAEA, INDC(NDS)-0833, 2021). A site's number counts its element's sites in the structure's order.", "Spin–orbit coupling is left out, which can move the gradients at and beside Pt. In our tests it moved some heavy elements' by next to nothing, and Bi's in Bi₂Se₃ by over half.", "We haven't compared a gradient at Pt with measurement, so the known error doesn't cover it."], "caution": "Some of these results are doubtful; see the notes after them.", "values": {"sites": {"Sc1": {"Vzz_1e21_V_per_m2": 0.2, "asymmetry": 0.0, "isotope": "45Sc", "quadrupole_coupling_size_MHz": 1.08, "highest_NQR_line_MHz": 0.231}, "Sc2": {"Vzz_1e21_V_per_m2": null}, "Ni": {"Vzz_1e21_V_per_m2": null}, "Pt": {"Vzz_1e21_V_per_m2": -3.16, "asymmetry": 0.0, "Vzz_axis": "along c"}}}, "structure": {"cell": {"a": 3.254, "c": 9.65}, "sites": [["Sc", "1a", 0, 0, 0], ["Sc", "2g", 0, 0, 0.3414], ["Ni", "1d", 0.5, 0.5, 0.5], ["Pt", "2h", 0.5, 0.5, 0.1703]], "relaxed_in": "r²SCAN", "starting_structure": "a calculated one from the Alexandria database"}, "ground_state": {"method": "r²SCAN", "program": "dft", "energy_above_hull_meV_per_atom": 16, "magnetic_order": "none"}, "notes_on_the_results": {"notes": ["In 10²¹ V/m², Vzz comes out as +0.2 (asymmetry 0.00) at Sc2 and +0.25 (asymmetry 0.00) at Ni. That isn't given as a value, since it changes much with the k-points.", "At Pt, a coarser mesh of k-points changes the gradient by 11%.", "By Löwdin's projections in the DFT code, Pt's d orbitals hold 9.05 electrons, and dxy + dx²−y² − (dxz + dyz)/2 − dz² is +0.02, with z along the axis of Vzz. These counts move charge from anions to cations, so they compare only between sites with like neighbours, and to about 0.03 electron. A positive imbalance makes Vzz more positive, but uneven p orbitals, which aren't counted, often outweigh it.", "The gradient at Pt is what is left of large parts that cancel.", "At Sc1, a coarser mesh of k-points may change the gradient by up to a quarter, or by 0.04 × 10²¹ V/m² where it is small.", "The remaining notes are on the crystal's structure and ground state.", "Another structure of this formula, one from Alexandria in space group P-3m1, lies 12 meV per atom below the crystal."]}, "run_times": {"this_property": ["r²SCAN single point with electric field gradients (6 atoms, 3,888 k-points): 39 s on 4 vCPUs (Intel Xeon).", "r²SCAN single point with electric field gradients on a coarser k-mesh as a check (6 atoms, 1,800 k-points): 38 s on 4 vCPUs (Intel Xeon).", "r²SCAN single point (6 atoms, 972 k-points): 12 s on 4 vCPUs (Intel Xeon).", "Together these used 5.9 vCPU-minutes."]}}